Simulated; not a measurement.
{"formula": "Cu12Sb4S13", "space_group": "I-43m", "property": "the band gap in LAK, TASK, mTASK or HLE17, semilocal stand-ins for a hybrid", "method": {"name": "a meta-GGA made for gaps, starting from the crystal as relaxed in r²SCAN", "program": "VASP 6.6.1", "settings": {"functional": "TASK"}, "run_in": "TASK", "in_general": "Each meta-GGA is self-consistent on the ground state's structure and magnetic order, without spin–orbit coupling. In our tests against measured gaps, mean errors for s–p semiconductors and wide-gap insulators were: TASK +0.1 and −0.5 eV, mTASK +0.4 and +0.5, LAK −0.2 and −2.4, HLE17 −0.3 and −1.7, and r²SCAN −0.6 and −2.5. All were low for oxides with empty d shells, and TASK averaged −0.7 in oxides and fluorides. VASP gives the levels, and our own scripts find the band edges. Any check in GPAW calls Libxc through a wrapper of our own for LAK and HLE17, and makes some of its PAW files afresh.", "caveats": ["The ground state's runs didn't search the filling of the open d or f shell, so a state of lower energy, perhaps with a gap, may have been missed."]}, "structure": {"cell": {"a": 10.306}, "sites": [["Cu", "12d", 0.25, 0.5, 0], ["Cu", "12e", 0.2222, 0, 0], ["Sb", "8c", 0.2286, 0.2286, 0.2286], ["S", "2a", 0, 0, 0], ["S", "24g", 0.1163, 0.1163, 0.635]], "relaxed_in": "r²SCAN", "starting_structure": "a measured one from the Crystallography Open Database"}, "values": {"band_gap_in_TASK_in_eV": 0, "excess_of_the_least_direct_gap_over_the_band_gap_in_TASK_in_eV": null}, "notes_on_the_results": {"notes": ["Band gap in TASK, by VASP, on the structure and in the magnetic order that r²SCAN gave: none, so it is a metal. It keeps the ground state's symmetry and order of moments, so a gapped state with the orbitals or the charges ordered otherwise would be missed.", "Band gap in r²SCAN itself, by our DFT code in the ground state: none, so it is a metal.", "Moments within atomic spheres in TASK: Cu 0.04 to 0.17 μB (r²SCAN has 0.04 to 0.15)."]}, "run_times": {"this_calculation": ["VASP, TASK ground state and band-edge search, including its r²SCAN start (29 atoms, 4×4×4 k-mesh, spin-polarised): 2.2 h on 16 vCPUs (AMD EPYC)."]}}